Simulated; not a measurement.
{"material": "amorphous Ca₀.₆Al₀.₄O₁.₂ on monolayer MoTe₂", "family": "amorphous insulators on monolayer channels", "design": {"channel": "MoTe2", "host": "Ca", "guest": "Al", "share": 0.4, "nitrogen": 0}, "what": "one periodic stack of amorphous Ca₀.₆Al₀.₄O₁.₂ and monolayer MoTe₂, with two interfaces", "formula": "Al30Ca45Mo12H8O94Te24", "method": "A stack is periodic, with one perfect trigonal prismatic sheet of 12 formula units between the two faces of a film of the insulator. The film was melted and quenched alone by the learned potential PET-MAD, with every mass set to 25 u, and four hydrogens on each face, which extra anions balance (two H₂O in an oxide). Restraints kept it within 21 Å, the anions apart, and each hydrogen on an anion near its face. That potential, with D3's dispersion, laid the sheet on the film and set the stack's height. Then r²SCAN+rVV10 relaxed its atoms for up to about eight steps at Γ, and r²SCAN at one other k-point lined up the sheet and the film's middle by the potentials at their atoms. The insulator's edges are medians over 6 cells of the glass alone, which PET-MAD quenched and r²SCAN relaxed. They are from PBE0 with 1/ε∞ of exact exchange, in one snapshot of PET-MAD's zero-point and 300 K vibrations. The sheet is cut from the 2H crystal, as r²SCAN+rVV10 relaxes that. Its edges are the free sheet's in HSE06, each moved as spin–orbit coupling moves r²SCAN's. The code is our DFT code, but for the crystal, the spin–orbit shifts and the glass's ε∞, which are VASP's.", "check_against_measurements": {"summary": "This method failed its check, against 20 barriers for holes by photoemission on MoS₂ and WS₂ of one or more layers. A change of insulator was 1.31 eV off (root mean square), where 0.5 was allowed and predicting no change gives 1.28. The values were 1.0 eV off, and the worst, one each of TiO₂ and ZnO, 2.5 eV. Three changes of channel on silica were 0.95 eV off, against 0.57. Six conduction edges by internal photoemission were from 0.4 eV too low to 1.4 eV too high. These figures are from before hydrogen was tethered to the anions in the melt. The channel's gap, which the barrier for electrons subtracts, is unchecked, as are the density, the permittivity and the bonds.", "properties": {}}, "caveats": ["The barriers rest on the dipoles of the film's faces, which the potential and the assumed amount of hydrogen set, and the standard errors leave that out. The potential feels no long-range field, and nothing keeps a film unpolarised. So a stack's barriers are for the film's middle, between faces whose own can differ by 2 eV. An insulator that is grown on a sheet may meet it quite differently, and its screening of the sheet's gap isn't included.", "A stack has a gap if r²SCAN gives it over 0.3 eV at its one k-point. The others are averaged in, and the mean is unsound if they are the majority.", "By our own rule, a cell is partly crystallised if its cations' strongest Bragg peak is over half a perfect crystal's. Glassy ones have 0.15 to 0.4 of it, and some lie between.", "The hybrid's gaps of these glasses can miss those of real films by about 2 eV either way. Silica's is 9.9 eV against a measured 8.9 (Afanas'ev and Stesmans, 2000).", "The quick quench leaves defects in some films, such as molecules of water, or silicon with under four anions."], "this_stack": {"electron_barrier_ev": 2.841, "hole_barrier_ev": 1.78, "r2scan_gap_at_one_k_point_ev": 1.269}, "mean_of_all_stacks": {"electron_barrier_ev": 2.699, "hole_barrier_ev": 1.922, "percent_with_a_gap": 100.0}, "partly_crystallised": false, "strongest_bragg_peak_of_the_cations": 0.202, "closest_pair_across_without_hydrogen": {"atoms": "Te–Ca", "angstrom": 3.16}, "hydrogens_on_no_anion": 0, "oxygens_with_two_or_more_hydrogens": 0, "quench_ps": 14.1, "structure_from_learned_potential": {"lattice_angstrom": [[12.271, 0.0, 0.0], [-6.135, 10.627, 0.0], [0.0, 0.0, 27.582]], "sites_fractional": [["Mo", 0.1855, 0.7003, 0.0708], ["Te", 0.8494, 0.363, 0.0088], ["Te", 0.8517, 0.3679, 0.1358], ["Mo", 0.3505, 0.0346, 0.0697], ["Te", 0.0198, 0.7022, 0.006], ["Te", 0.0179, 0.7016, 0.1354], ["Mo", 0.1829, 0.1996, 0.069], ["Te", 0.8508, 0.8692, 0.0043], ["Te", 0.8478, 0.8665, 0.1338], ["Mo", 0.3509, 0.5361, 0.0687], ["Te", 0.0174, 0.2006, 0.0045], ["Te", 0.0174, 0.2002, 0.1351], ["Mo", 0.5171, 0.8676, 0.0704], ["Te", 0.183, 0.5336, 0.0045], ["Te", 0.1873, 0.5355, 0.1357], ["Mo", 0.5191, 0.3666, 0.0687], ["Te", 0.1835, 0.0337, 0.0042], ["Te", 0.183, 0.0331, 0.1344], ["Mo", 0.6832, 0.7007, 0.0686], ["Te", 0.351, 0.367, 0.0039], ["Te", 0.3522, 0.3694, 0.132], ["Mo", 0.85, 0.0351, 0.0698], ["Te", 0.5171, 0.7022, 0.004], ["Te", 0.5168, 0.7001, 0.1348], ["Mo", 0.6809, 0.199, 0.071], ["Te", 0.3506, 0.8669, 0.0054], ["Te", 0.3511, 0.8686, 0.1354], ["Mo", 0.8509, 0.5347, 0.0706], ["Te", 0.5167, 0.1985, 0.0042], ["Te", 0.5164, 0.2013, 0.1357], ["Mo", 0.0164, 0.8684, 0.0696], ["Te", 0.6845, 0.5333, 0.0039], ["Te", 0.6842, 0.5352, 0.1339], ["Mo", 0.0205, 0.3682, 0.0709], ["Te", 0.6827, 0.0338, 0.0052], ["Te", 0.6832, 0.0343, 0.1354], ["O", 0.5261, 0.4431, 0.2407], ["O", 0.563, 0.8589, 0.4268], ["Al", 0.475, 0.4931, 0.5984], ["O", 0.8673, 0.6425, 0.6062], ["Al", 0.4335, 0.4231, 0.8111], ["Ca", 0.7043, 0.2289, 0.6034], ["O", 0.2775, 0.3402, 0.4851], ["Ca", 0.7121, 0.1174, 0.2662], ["O", 0.8201, 0.1091, 0.5979], ["Ca", 0.191, 0.9595, 0.5174], ["O", 0.3478, 0.4903, 0.8342], ["Al", 0.7855, 0.8704, 0.2601], ["Ca", 0.2012, 0.3442, 0.5659], ["O", 0.3327, 0.2565, 0.7958], ["O", 0.5715, 0.694, 0.6935], ["O", 0.0683, 0.6747, 0.4033], ["Ca", 0.8152, 0.727, 0.8168], ["Ca", 0.824, 0.8085, 0.6096], ["O", 0.3071, 0.4287, 0.3187], ["O", 0.6965, 0.8182, 0.7804], ["O", 0.4477, 0.4313, 0.6586], ["O", 0.6716, 0.3708, 0.3747], ["Al", 0.6066, 0.2063, 0.3614], ["O", 0.7727, 0.9282, 0.5427], ["O", 0.7496, 0.3637, 0.8632], ["Ca", 0.0125, 0.0031, 0.3358], ["O", 0.5346, 0.8646, 0.591], ["O", 0.6239, 0.0779, 0.5351], ["Ca", 0.6575, 0.5857, 0.5004], ["O", 0.0721, 0.0814, 0.741], ["Ca", 0.0664, 0.1468, 0.4546], ["O", 0.432, 0.8343, 0.8161], ["Al", 0.6986, 0.8383, 0.7169], ["Al", 0.9629, 0.4446, 0.2791], ["Ca", 0.104, 0.3267, 0.2653], ["Ca", 0.096, 0.5101, 0.7325], ["Ca", 0.4159, 0.962, 0.5763], ["Ca", 0.5483, 0.0626, 0.8144], ["O", 0.6463, 0.9406, 0.6965], ["O", 0.1048, 0.9916, 0.4485], ["O", 0.3581, 0.1503, 0.498], ["O", 0.6733, 0.9017, 0.234], ["O", 0.0731, 0.2093, 0.3346], ["O", 0.8727, 0.5197, 0.2798], ["O", 0.3448, 0.8974, 0.6914], ["Ca", 0.2866, 0.4894, 0.6718], ["Al", 0.5173, 0.8203, 0.2612], ["O", 0.5874, 0.4787, 0.8358], ["Ca", 0.745, 0.8807, 0.4636], ["Al", 0.9834, 0.9275, 0.7159], ["Al", 0.232, 0.6713, 0.2743], ["O", 0.3163, 0.6143, 0.4473], ["O", 0.2141, 0.0317, 0.2881], ["O", 0.4931, 0.6171, 0.3828], ["O", 0.4078, 0.1714, 0.7099], ["O", 0.7946, 0.4961, 0.7739], ["Al", 0.4094, 0.1759, 0.7758], ["O", 0.532, 0.3999, 0.4653], ["O", 0.8715, 0.055, 0.4176], ["O", 0.1562, 0.3715, 0.4114], ["O", 0.6247, 0.5395, 0.322], ["O", 0.9987, 0.9962, 0.5847], ["Al", 0.603, 0.5981, 0.2679], ["O", 0.8633, 0.1223, 0.7384], ["O", 0.5155, 0.1914, 0.3072], ["O", 0.3689, 0.545, 0.5959], ["Al", 0.7212, 0.1006, 0.7117], ["O", 0.0273, 0.1898, 0.8183], ["Ca", 0.4067, 0.694, 0.5452], ["O", 0.1203, 0.325, 0.7209], ["Al", 0.7133, 0.5273, 0.6233], ["O", 0.2031, 0.1954, 0.6346], ["O", 0.3431, 0.0247, 0.7985], ["Ca", 0.6729, 0.3327, 0.7111], ["Ca", 0.9578, 0.7255, 0.2663], ["Ca", 0.9512, 0.3484, 0.5119], ["Ca", 0.4954, 0.9799, 0.4633], ["O", 0.9228, 0.9211, 0.8572], ["O", 0.9554, 0.345, 0.8981], ["O", 0.1861, 0.2059, 0.8949], ["O", 0.7876, 0.2439, 0.6779], ["O", 0.3055, 0.6539, 0.3273], ["Ca", 0.4201, 0.2279, 0.6201], ["Ca", 0.3128, 0.091, 0.4162], ["O", 0.9748, 0.7937, 0.3464], ["O", 0.1937, 0.2193, 0.2356], ["O", 0.5844, 0.0999, 0.7335], ["Ca", 0.9185, 0.651, 0.7096], ["Ca", 0.8699, 0.5104, 0.9143], ["Ca", 0.8192, 0.0127, 0.818], ["O", 0.7252, 0.1708, 0.3456], ["O", 0.543, 0.6832, 0.4909], ["O", 0.839, 0.8824, 0.6855], ["O", 0.3116, 0.254, 0.3754], ["Ca", 0.4548, 0.7924, 0.6677], ["Ca", 0.1639, 0.6718, 0.5078], ["Al", 0.9089, 0.5984, 0.5496], ["O", 0.7486, 0.1403, 0.8371], ["Al", 0.0216, 0.1918, 0.756], ["Al", 0.2127, 0.316, 0.3631], ["O", 0.0486, 0.5978, 0.6661], ["O", 0.6486, 0.3664, 0.624], ["Ca", 0.9637, 0.2359, 0.658], ["O", 0.9842, 0.5112, 0.5637], ["O", 0.7778, 0.4963, 0.5153], ["O", 0.3082, 0.6402, 0.7231], ["O", 0.0098, 0.1948, 0.5264], ["O", 0.8707, 0.3551, 0.4416], ["Ca", 0.681, 0.9717, 0.3647], ["Al", 0.3984, 0.3071, 0.5008], ["O", 0.4657, 0.4849, 0.7513], ["O", 0.0668, 0.6551, 0.7674], ["Al", 0.4802, 0.6944, 0.4353], ["Al", 0.1314, 0.0339, 0.6216], ["Al", 0.915, 0.0653, 0.5612], ["Al", 0.4048, 0.5915, 0.3287], ["Al", 0.239, 0.452, 0.4649], ["O", 0.9532, 0.9522, 0.2495], ["Ca", 0.4523, 0.6641, 0.7813], ["O", 0.9218, 0.6317, 0.8551], ["O", 0.1525, 0.7502, 0.2966], ["O", 0.7031, 0.5525, 0.6872], ["O", 0.2461, 0.0014, 0.5968], ["Al", 0.6731, 0.407, 0.8191], ["Al", 0.8478, 0.2996, 0.8462], ["Al", 0.4558, 0.0577, 0.6929], ["O", 0.1161, 0.5253, 0.2517], ["Ca", 0.3632, 0.961, 0.3025], ["O", 0.4211, 0.3607, 0.5616], ["Ca", 0.8827, 0.4908, 0.3839], ["O", 0.7784, 0.7238, 0.4397], ["O", 0.2598, 0.9216, 0.3721], ["Ca", 0.1668, 0.5669, 0.3851], ["O", 0.231, 0.6943, 0.5922], ["Al", 0.5588, 0.5454, 0.7003], ["Ca", 0.9202, 0.2484, 0.3823], ["Ca", 0.2689, 0.2525, 0.7125], ["Ca", 0.1534, 0.3578, 0.8622], ["O", 0.5116, 0.6711, 0.2793], ["O", 0.5424, 0.9387, 0.3025], ["O", 0.0688, 0.914, 0.6669], ["O", 0.9509, 0.8114, 0.7578], ["Ca", 0.6694, 0.3222, 0.4633], ["Al", 0.0931, 0.5506, 0.6122], ["O", 0.9629, 0.4194, 0.8081], ["O", 0.5276, 0.1361, 0.4151], ["O", 0.5696, 0.2666, 0.7897], ["O", 0.1578, 0.4709, 0.5124], ["Ca", 0.98, 0.7832, 0.4436], ["Al", 0.12, 0.7901, 0.3557], ["O", 0.8976, 0.2905, 0.2551], ["Ca", 0.5123, 0.4288, 0.388], ["O", 0.7539, 0.7141, 0.2501], ["O", 0.5141, 0.1067, 0.6343], ["O", 0.3649, 0.772, 0.2389], ["Ca", 0.1331, 0.0785, 0.8287], ["O", 0.1068, 0.4167, 0.6252], ["O", 0.0218, 0.7376, 0.5194], ["O", 0.7907, 0.897, 0.3228], ["Ca", 0.6695, 0.3998, 0.2893], ["Ca", 0.2659, 0.8216, 0.7677], ["Ca", 0.7538, 0.7205, 0.3609], ["Ca", 0.3477, 0.2434, 0.2909], ["Al", 0.9441, 0.5556, 0.8057], ["O", 0.9996, 0.4352, 0.3407], ["O", 0.6362, 0.5955, 0.5903], ["Al", 0.6752, 0.9863, 0.5677], ["Ca", 0.1717, 0.8094, 0.6428], ["O", 0.3233, 0.8692, 0.5064], ["H", 0.4969, 0.4292, 0.2077], ["H", 0.1794, 0.0369, 0.2575], ["H", 0.0085, 0.0296, 0.2327], ["H", 0.216, 0.2232, 0.2021], ["H", 0.928, 0.2853, 0.9243], ["H", 0.9281, 0.923, 0.892], ["H", 0.2619, 0.2295, 0.9127], ["H", 0.4075, 0.8076, 0.849]]}, "structure_after_r2scan": {"lattice_angstrom": [[12.271, 0.0, 0.0], [-6.135, 10.627, 0.0], [0.0, 0.0, 27.582]], "sites_fractional": [["Mo", 0.1662, 0.693, 0.0708], ["Te", 0.8458, 0.371, 0.015], ["Te", 0.8459, 0.3752, 0.1311], ["Mo", 0.3458, 0.0582, 0.0694], ["Te", 0.0178, 0.7108, 0.0026], ["Te", 0.0145, 0.7097, 0.138], ["Mo", 0.1625, 0.1915, 0.0691], ["Te", 0.8469, 0.8782, 0.0096], ["Te", 0.8446, 0.875, 0.1279], ["Mo", 0.3481, 0.5585, 0.0685], ["Te", 0.0123, 0.2085, 0.0023], ["Te", 0.0115, 0.2068, 0.1387], ["Mo", 0.5308, 0.8758, 0.0704], ["Te", 0.1792, 0.5413, 0.002], ["Te", 0.1853, 0.544, 0.1389], ["Mo", 0.5305, 0.3748, 0.0684], ["Te", 0.1797, 0.0418, 0.0009], ["Te", 0.1783, 0.0406, 0.1371], ["Mo", 0.6656, 0.6935, 0.0679], ["Te", 0.3468, 0.3746, 0.0093], ["Te", 0.3476, 0.3758, 0.1264], ["Mo", 0.8448, 0.0588, 0.0702], ["Te", 0.5139, 0.7105, 0.0009], ["Te", 0.5143, 0.707, 0.1371], ["Mo", 0.6615, 0.1906, 0.0707], ["Te", 0.348, 0.8754, 0.0113], ["Te", 0.3485, 0.8771, 0.1302], ["Mo", 0.8486, 0.5583, 0.0698], ["Te", 0.5133, 0.2065, 0.0012], ["Te", 0.512, 0.2101, 0.1379], ["Mo", 0.0281, 0.8757, 0.0692], ["Te", 0.6824, 0.5422, 0.0005], ["Te", 0.6819, 0.5433, 0.1361], ["Mo", 0.0314, 0.3755, 0.0715], ["Te", 0.679, 0.0421, 0.0017], ["Te", 0.6786, 0.0418, 0.1395], ["O", 0.5168, 0.4321, 0.2374], ["O", 0.5676, 0.8554, 0.4276], ["Al", 0.4776, 0.4905, 0.5997], ["O", 0.8701, 0.6435, 0.6063], ["Al", 0.434, 0.4239, 0.8109], ["Ca", 0.702, 0.2257, 0.6033], ["O", 0.2895, 0.3619, 0.4872], ["Ca", 0.6992, 0.1267, 0.273], ["O", 0.8227, 0.1093, 0.5965], ["Ca", 0.1778, 0.9521, 0.5173], ["O", 0.3474, 0.4912, 0.8332], ["Al", 0.7843, 0.8569, 0.2599], ["Ca", 0.2054, 0.3498, 0.5679], ["O", 0.3335, 0.2565, 0.7961], ["O", 0.5741, 0.6929, 0.6928], ["O", 0.0731, 0.6735, 0.4003], ["Ca", 0.8184, 0.7274, 0.817], ["Ca", 0.8213, 0.8064, 0.6096], ["O", 0.2939, 0.422, 0.3183], ["O", 0.6984, 0.817, 0.78], ["O", 0.4508, 0.4282, 0.6596], ["O", 0.6771, 0.3696, 0.3762], ["Al", 0.6158, 0.2045, 0.3651], ["O", 0.7753, 0.9287, 0.541], ["O", 0.7485, 0.3616, 0.863], ["Ca", 0.9858, 0.9931, 0.3631], ["O", 0.5376, 0.8633, 0.5899], ["O", 0.6235, 0.0766, 0.5344], ["Ca", 0.6557, 0.579, 0.5007], ["O", 0.0708, 0.08, 0.7428], ["Ca", 0.1001, 0.1559, 0.4617], ["O", 0.4354, 0.8354, 0.816], ["Al", 0.7, 0.8378, 0.7166], ["Al", 0.9603, 0.4478, 0.2793], ["Ca", 0.0882, 0.3215, 0.2718], ["Ca", 0.0998, 0.5121, 0.7322], ["Ca", 0.4119, 0.9545, 0.5764], ["Ca", 0.5496, 0.0632, 0.8148], ["O", 0.6451, 0.9383, 0.6965], ["O", 0.0882, 0.9759, 0.4393], ["O", 0.3063, 0.1482, 0.4936], ["O", 0.6708, 0.8808, 0.2306], ["O", 0.068, 0.1984, 0.339], ["O", 0.874, 0.5248, 0.2885], ["O", 0.346, 0.8958, 0.6921], ["Ca", 0.2913, 0.487, 0.6745], ["Al", 0.5186, 0.8118, 0.2592], ["O", 0.5864, 0.4771, 0.8362], ["Ca", 0.7491, 0.8735, 0.4626], ["Al", 0.9837, 0.9273, 0.7163], ["Al", 0.232, 0.6723, 0.2719], ["O", 0.3149, 0.6229, 0.4476], ["O", 0.2889, 0.0637, 0.2609], ["O", 0.4809, 0.6066, 0.3832], ["O", 0.4076, 0.1688, 0.7103], ["O", 0.796, 0.4953, 0.7743], ["Al", 0.41, 0.1752, 0.7763], ["O", 0.5334, 0.3885, 0.4679], ["O", 0.8825, 0.0478, 0.4189], ["O", 0.1584, 0.3719, 0.4136], ["O", 0.5991, 0.5153, 0.3214], ["O", 0.0001, 0.9914, 0.5823], ["Al", 0.591, 0.5831, 0.2673], ["O", 0.8626, 0.1211, 0.7387], ["O", 0.5484, 0.1846, 0.3054], ["O", 0.3727, 0.5443, 0.5983], ["Al", 0.7211, 0.0985, 0.7113], ["O", 0.0263, 0.1918, 0.819], ["Ca", 0.4095, 0.6888, 0.5463], ["O", 0.1206, 0.324, 0.7217], ["Al", 0.7165, 0.5263, 0.6234], ["O", 0.2014, 0.1948, 0.6349], ["O", 0.3446, 0.0244, 0.799], ["Ca", 0.6724, 0.3296, 0.7113], ["Ca", 0.9603, 0.7298, 0.2668], ["Ca", 0.9568, 0.3518, 0.5143], ["Ca", 0.5003, 0.9781, 0.4629], ["O", 0.9268, 0.9229, 0.8571], ["O", 0.9529, 0.3486, 0.8994], ["O", 0.1881, 0.2186, 0.8962], ["O", 0.7876, 0.2416, 0.6773], ["O", 0.3044, 0.6534, 0.3251], ["Ca", 0.4203, 0.2265, 0.6223], ["Ca", 0.3105, 0.0853, 0.4145], ["O", 0.9773, 0.7929, 0.3464], ["O", 0.186, 0.2324, 0.2363], ["O", 0.5858, 0.0999, 0.7335], ["Ca", 0.9201, 0.6491, 0.7097], ["Ca", 0.8746, 0.5037, 0.9138], ["Ca", 0.8197, 0.0114, 0.8183], ["O", 0.7314, 0.1614, 0.354], ["O", 0.539, 0.6729, 0.4904], ["O", 0.8409, 0.8842, 0.685], ["O", 0.3114, 0.2524, 0.3758], ["Ca", 0.4551, 0.7903, 0.6672], ["Ca", 0.1702, 0.6778, 0.5064], ["Al", 0.9121, 0.5989, 0.5502], ["O", 0.7491, 0.1387, 0.838], ["Al", 0.0204, 0.1913, 0.7567], ["Al", 0.2094, 0.3114, 0.3647], ["O", 0.0555, 0.6024, 0.666], ["O", 0.65, 0.3651, 0.6248], ["Ca", 0.9654, 0.2382, 0.6578], ["O", 0.9893, 0.5146, 0.5649], ["O", 0.7818, 0.497, 0.5157], ["O", 0.3111, 0.6403, 0.7235], ["O", 0.0189, 0.1985, 0.5279], ["O", 0.8804, 0.3599, 0.4429], ["Ca", 0.68, 0.9594, 0.3634], ["Al", 0.3948, 0.3096, 0.5016], ["O", 0.4684, 0.4869, 0.7516], ["O", 0.0684, 0.6543, 0.768], ["Al", 0.4787, 0.6909, 0.4352], ["Al", 0.1321, 0.0338, 0.6209], ["Al", 0.9185, 0.0652, 0.5603], ["Al", 0.3979, 0.5841, 0.328], ["Al", 0.2408, 0.462, 0.466], ["O", 0.9461, 0.9236, 0.2416], ["Ca", 0.4568, 0.666, 0.7814], ["O", 0.923, 0.6292, 0.856], ["O", 0.1552, 0.7546, 0.2937], ["O", 0.7063, 0.5522, 0.6873], ["O", 0.2461, 0.0006, 0.596], ["Al", 0.6729, 0.4066, 0.8191], ["Al", 0.8472, 0.2981, 0.8461], ["Al", 0.4564, 0.0557, 0.6932], ["O", 0.1101, 0.5279, 0.2501], ["Ca", 0.3754, 0.9616, 0.2989], ["O", 0.4232, 0.3575, 0.563], ["Ca", 0.8887, 0.4875, 0.3804], ["O", 0.7714, 0.7109, 0.4349], ["O", 0.265, 0.9259, 0.3671], ["Ca", 0.1687, 0.5642, 0.3836], ["O", 0.2388, 0.7022, 0.5917], ["Al", 0.5621, 0.5448, 0.7008], ["Ca", 0.9252, 0.2433, 0.3882], ["Ca", 0.2647, 0.2455, 0.7132], ["Ca", 0.1514, 0.3653, 0.8599], ["O", 0.5039, 0.6594, 0.2783], ["O", 0.5489, 0.9309, 0.301], ["O", 0.0724, 0.9182, 0.6676], ["O", 0.9489, 0.8082, 0.757], ["Ca", 0.6812, 0.3264, 0.4637], ["Al", 0.1015, 0.5564, 0.6123], ["O", 0.9649, 0.4188, 0.8091], ["O", 0.5267, 0.1377, 0.4175], ["O", 0.5704, 0.2661, 0.7895], ["O", 0.1624, 0.479, 0.5148], ["Ca", 0.9732, 0.7667, 0.4411], ["Al", 0.1243, 0.792, 0.3538], ["O", 0.8825, 0.2951, 0.2545], ["Ca", 0.5091, 0.4224, 0.3914], ["O", 0.7476, 0.6961, 0.256], ["O", 0.5123, 0.1027, 0.6341], ["O", 0.3673, 0.7695, 0.2364], ["Ca", 0.1359, 0.0864, 0.8307], ["O", 0.1124, 0.4214, 0.6266], ["O", 0.0216, 0.7356, 0.518], ["O", 0.7894, 0.886, 0.3229], ["Ca", 0.6698, 0.3943, 0.29], ["Ca", 0.2676, 0.8218, 0.7686], ["Ca", 0.7535, 0.7016, 0.3549], ["Ca", 0.345, 0.2579, 0.2858], ["Al", 0.9455, 0.5549, 0.806], ["O", 0.0044, 0.4244, 0.3387], ["O", 0.638, 0.5937, 0.5904], ["Al", 0.6773, 0.9862, 0.5663], ["Ca", 0.1737, 0.8127, 0.644], ["O", 0.322, 0.8808, 0.5041], ["H", 0.4821, 0.4177, 0.205], ["H", 0.2127, 0.0324, 0.2428], ["H", 0.0051, 0.0128, 0.2387], ["H", 0.1903, 0.1976, 0.2056], ["H", 0.9268, 0.2874, 0.9251], ["H", 0.9303, 0.9219, 0.8919], ["H", 0.2702, 0.252, 0.9105], ["H", 0.413, 0.8094, 0.8492]]}, "definitions": "The barrier for holes is the channel's valence edge less the insulator's, and that for electrons is the insulator's conduction edge less the channel's. By our own rule, the glass's valence edge passes over one filled level for every 20 anions, which in oxides usually puts it 0.2 to 0.7 eV under the highest, and with nitrogen can put it further. Its conduction edge passes over up to as many empty levels that are spread over fewer than ten atoms.", "run_times": ["r²SCAN and HSE06 on the channel in our DFT code, 2 runs (3 to 12 atoms): 17 to 235 s each on 16 vCPUs (AMD EPYC, Intel Xeon).", "melt, quench and vibrations of the glass with PET-MAD, 6 runs (121 atoms): 2,445 to 3,901 s each on 4 vCPUs (AMD EPYC).", "r²SCAN relaxation of the glass in our DFT code, 6 runs (121 atoms): 90 to 848 s each on 16 vCPUs (AMD EPYC).", "levels of the glass in our DFT code, once with HSE06 and twice with dielectric-dependent PBE0, 6 runs (121 atoms): 281 to 535 s each on 16 vCPUs (AMD EPYC, Intel Xeon).", "melt and quench of the film with PET-MAD, 16 runs (177 atoms): 2,945 to 3,987 s each on 4 vCPUs (AMD EPYC).", "relaxation of the sheet on the film with PET-MAD and D3, 16 runs (213 atoms): 524 to 851 s each on 4 vCPUs (AMD EPYC, Intel Xeon).", "r²SCAN+rVV10 relaxation of the stack in our DFT code, 15 runs (213 atoms): 108 to 261 s each on 16 vCPUs (AMD EPYC, Intel Xeon).", "r²SCAN+rVV10 relaxation of the stack in our DFT code, with no result as it stopped with an error, 2 runs: 230 to 314 s each on 16 vCPUs (AMD EPYC)."]}